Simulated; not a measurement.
{"formula": "Mn3Au11", "space_group": "C2/m", "property": "surface energy and work function", "of": {"face": "(2 0 -1)", "termination": "half a plane of Au, with Au at 0.31 Å, Au at 0.64 Å, Au at 0.99 Å and Mn at 1.30 Å beneath it as cut"}, "method": {"name": "r²SCAN on a slab", "program": "dft", "known_error": "In our r²SCAN tests on four faces of Fe and Ni, work functions were 0.25 to 1.0 eV too low, and Fe's mean surface energy matched measurement; other magnets' are untested."}, "notes": ["The slab was started in the crystal's magnetic order, and no other was tried at the face.", "The surface stress is rough: in our test on one face of a metal, it went from 0.8 to 1.9 N/m with the mesh and the thickness.", "The moments are sizes, for each element's outermost atoms, however deep those lie. Each is within a sphere whose radius is about 0.4 of its atom's shortest bond, so a change in that bond at the face changes the value by that alone.", "The cut leaves half of one plane on each side, and a face that ends in a whole plane can have very different values.", "The cut breaks 34.0 Au–Au (2.85 to 2.96 Å) and 18.9 Mn–Au (2.85 to 2.94 Å) bonds per nm², for the two new faces together.", "The slab is bare and stoichiometric. A learned potential (PET-OMat) chose its cut and starting positions, from which r²SCAN relaxed it. A reconstruction may have been missed, and no other thickness was tried.", "The values leave out spin–orbit coupling.", "The remaining notes are on the crystal's structure and ground state.", "r²SCAN can give a metal moments that are too large, or that the real one lacks, and can choose the wrong order."], "structure": {"cell": {"a": 9.195, "b": 4.023, "c": 13.017, "beta": 98.16}, "sites": [["Mn", "2a", 0, 0, 0], ["Mn", "4i", 0.4276, 0, 0.6449], ["Au", "2c", 0, 0, 0.5], ["Au", "4i", 0.1411, 0, 0.2154], ["Au", "4i", 0.1402, 0, 0.7109], ["Au", "4i", 0.2845, 0, 0.4288], ["Au", "4i", 0.2871, 0, 0.9307], ["Au", "4i", 0.4316, 0, 0.1421]], "relaxed_in": "r²SCAN", "starting_structure": "a calculated one from the Materials Cloud three-dimensional crystals database, as copied in the data set Massive Atomic Diversity", "slab": {"atoms": 84, "thickness_A": 13.5, "surface_cell": {"a": 4.02, "b": 26.35, "gamma": 90.0}}}, "values": {"surface_energy_J_per_m2": 1.19, "work_function_eV": 4.68, "tensile_surface_stress_averaged_over_directions_N_per_m": 1.3, "outer_atoms_move_out_from_slab_middle_A": {"Au": -0.17}, "moment_within_spheres_of_topmost_atoms_μB": {"Mn": 4.34}, "their_moment_within_spheres_in_the_crystal_μB": {"Mn": 4.31}}, "ground_state": {"method": "r²SCAN", "program": "dft", "energy_above_hull_meV_per_atom": 3, "magnetic_order": "antiferromagnetic"}, "notes_on_the_results": {"notes": ["Another cut of this face gives 1.2 J/m²."]}, "run_times": {"this_property": ["The learned potential PET-OMat, first guess at the structure, which DFT may not use (28 atoms): 16 s on 4 vCPUs (Intel Xeon).", "The learned potential PET-OMat, screening and relaxations of candidate slabs, 3 runs (at most 96 atoms): from 61 s (1 face) to 2.2 min (9 faces) on 16 vCPUs, summing to 4.3 min.", "r²SCAN relaxation in a fixed cell, 5 runs (spin-polarised, cell with vacuum): from 3.4 min (28 atoms, 81 k-points, 4 steps) to 8.9 min (56 atoms, 40 k-points, 4 steps) on 16 vCPUs (Intel Xeon), summing to 29 min.", "r²SCAN single point, 9 runs (spin-polarised): from 3.6 min (28 atoms, 196 k-points, cell with vacuum) to 14 min (56 atoms, 88 k-points, cell with vacuum) on 16 vCPUs (Intel Xeon), summing to 81 min.", "Together these used 31 vCPU-hours.", "These runs were for 5 cuts of its faces together."]}}